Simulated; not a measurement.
{"formula": "CeCoIn5", "space_group": "P4/mmm", "property": "the elastic constants, and the bulk, shear and Young's moduli", "method": {"name": "small strains, starting from the crystal as relaxed in PBE", "program": "our DFT code", "run_in": "PBE", "as_run": ["Our DFT code strained the relaxed crystal, in PBE."], "in_general": "The cell is strained slightly along each independent direction, its atoms are relaxed, and the elastic constants are read from the stresses, in the ground state's own method and magnetic order. The moduli are Hill's means for a dense polycrystal at 0 K. They say how a perfect crystal gives at first, and nothing of when it yields or breaks. Our DFT code, VASP or ABINIT gives the forces and stresses, and our own scripts fit the constants to them. Outside our DFT code they also relax the atoms, and they correct VASP's stress for its cutoff."}, "notes": ["Our DFT code strained the relaxed crystal, in PBE."], "caution": "Some of these results are doubtful; see the notes after them.", "structure": {"cell": {"a": 4.643, "c": 7.562}, "sites": [["Ce", "1a", 0, 0, 0], ["Co", "1b", 0, 0, 0.5], ["In", "1c", 0.5, 0.5, 0], ["In", "4i", 0, 0.5, 0.3085]], "relaxed_in": "PBE", "starting_structure": "a measured one from the Crystallography Open Database"}, "values": {"bulk_modulus_in_GPa": 66, "shear_modulus_in_GPa": 39, "Young's_modulus_in_GPa": 98}, "notes_on_the_results": {"notes": ["Elastic constants in GPa (atoms relaxed under strains of about 2%, x along a and y in the plane of a and b): C₁₁ = 120, C₁₂ = 35.7, C₁₃ = 40.3, C₃₃ = 120, C₄₄ = 35.9, C₆₆ = 44.6.", "A polycrystal, by Hill's mean: bulk modulus 65.8 GPa, shear modulus 39.3 GPa, Young's modulus 98.4 GPa, Poisson's ratio 0.25.", "The constants are rough, as the moments change abruptly under strain."], "on_the_method": {"caveats": ["The constants are rough, as the moments change abruptly under strain."]}}, "run_times": {"this_calculation": ["Our DFT code, PBE relaxation in a fixed cell for the elastic constants, 6 runs (7 atoms, 2,025 k-points, spin-polarised): from 68 s (1 step) to 3.8 min (4 steps) on 16 vCPUs (AMD EPYC), summing to 15 min."]}}